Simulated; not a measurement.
{"title": "A matched pair for the selective deposition of HfO₂: HfI₄, with no inhibitor, on Co(0001) and on SiO₂", "precursor": "HfI₄ [hafnium tetraiodide]", "series": ["Selective deposition: HfI₄ [hafnium tetraiodide], with no inhibitor, on two surfaces. The first is each member in turn, and the second is amorphous SiO₂ with 4.1 OH per nm²", "Selective deposition: each precursor, with no inhibitor, on two surfaces. The first is bare Co(0001), and the second is amorphous SiO₂ with 4.1 OH per nm²"], "method": "Plane-wave PAW DFT, on periodic slabs. Learned potentials quenched any glass and proposed the poses and paths, and r²SCAN+rVV10 refined the lowest, so it gives the structures, bond lengths and charges. The other functionals' energies are single points on those structures, with hybrids only where the slab has a gap. A lower pose or path may exist, and only a few sorts of first reaction were searched.", "known_errors": "Such calculations failed our test of whether they predict a measured selectivity. A kinetic rule, which we fixed beforehand, turned their energies into a call of growth on one surface, on the other, or with no selectivity. It was right for 22 of 50 published cases (44%), where always saying “no selectivity” is right for 25. Of the 25 selective cases it got 6 and had 3 backwards, and it called 9 of the other 25 selective. Where all the functionals agreed it was right for 19 of 38. On 24 further cases it got 11, as does that same guess. This tests the slabs, the energies and that rule together, and says nothing of any one energy's accuracy. The simpler comparisons of rates that are given here weren't tested themselves, and neither they nor the methods' agreement should be read as a forecast of whether or where a film grows. Each surface is one small, ideal patch, which is taken to stay as it is. A rate is that of the most reactive site that was found, however scarce, so a face with few such sites can seem as reactive as one with many. Steps, grain boundaries, dirt, later reactions, the precursor's decomposition in the gas and the growth of nuclei are left out, so a ratio of first steps' rates isn't a film's selectivity. This method's transition states missed our check against measurements: r²SCAN+rVV10 put 18 of 19, mostly of small molecules on silicon and metals, lower against the gas than experiments do, and was off by 0.38 eV on average (76% of their mean size, or 3.7 decades in a rate at 250 °C), and rev-vdW-DF2 by 0.30 eV (59%). A second check judged r²SCAN+rVV10's mean errors by pass marks that we fixed beforehand. Its measurements are mostly of small molecules, and its desorptions mostly of weakly bound ones, near 200 K. The 55 free-energy barriers to desorption from metals were 22% off, mostly too high, which passes, but is no better than guessing one value for all (rev-vdW-DF2 was 30% off, mostly too low, and misses). Without Au and Ag r²SCAN+rVV10's error is 32%, which would miss. The 31 on bare oxides and graphite were 18% off, which passes (rev-vdW-DF2 was 29% off, and misses). The 20 prefactors of desorption were 1.5 decades off, mostly too high, which only just passes, but is no better than guessing one value for all. The 16 free-energy barriers to a first reaction on metals were 26% off, mostly too low, which misses (rev-vdW-DF2 was 26% off, mostly too low, and misses). The 14 free-energy barriers to a layer's decomposition on metals were 51% off, mostly too high, which misses, and is no better than guessing one value for all (rev-vdW-DF2 was 50% off, and misses). The worst was four times too high, in a perfect layer that left its fragments no free site, and 3 more layers gave no value. The 10 chances that a precursor reacts at a collision were 4.2 decades off, too high in 8, which misses, and is no better than guessing one value for all (rev-vdW-DF2 was 4.0 decades off, too high in 8, and misses). About half of those references are our estimates from the dose that saturates a face, whereas the calculation is for its best site. The 12 chances that H₂ or CH₄ reacts at a collision with a metal were 1.6 decades off, too high in 12, which passes (rev-vdW-DF2 was 1.0 decades off, too high in 10, and passes). The 43 full layers' densities were 27% off, which misses. On metals the outcome was right for 42 of 43 molecules that react on heating, and 18 of 27 that leave whole, which misses. Another 5 of its slowest cases hadn't ended. No rate was checked for a precursor of Mo, Ru or Hf, on a native oxide, or for any precursor on a layer. The SiO₂ slab isn't in its lowest form. The values here count from the slab as it was prepared, unless they say otherwise.", "definitions": "Energies are electronic ones, in eV, with no zero-point term. A binding energy, a top and a reaction energy count from the surface and the molecule apart, and are negative where they lie lower. A reaction's top is its highest saddle, or what stands in for one, and its products may lie higher still. Its barrier is that top above the whole molecule's bound state, as it's given. No barrier was searched between that state and the gas or a path's start, so the desorption barrier is taken as the binding's size. A reaction's values are those of the site where its path was followed, and its product may lie lower at another. A table of the fastest reaction's rates takes each method's own fastest at each temperature. A star marks what is bound to the surface, and ·H a molecule or ligand that has taken up a hydrogen.", "rates": {"about": "Rates are by transition-state theory, from each named method's energies on r²SCAN+rVV10's structures, with a value for each temperature. The spread is the range of the methods' logarithms. rev-vdW-DF2 and optB88-vdW are close kin, so their agreement shows little. Gases are ideal, with their translation, rigid rotation, symmetry number and spin. Calculated vibrations are r²SCAN+rVV10's harmonic ones, of the whole molecule and of the surface's light atoms that it engages. A small imaginary one counts as real, and any under 50 cm⁻¹ is raised to that. Every site is taken to cover 0.2 nm², to match the calculated one, to ignore its neighbours and to trap each molecule that strikes it while it's empty. Desorption follows from that by detailed balance. “At once” marks a constant over kT/h, about 10¹³ s⁻¹, where this theory fails and no spread is given. A reaction's rate is how fast an unreacted site is converted for good, if that were its only reaction. A product can fall back until its by-product leaves, or until a further step uses it up, which is assumed to take a second. Only the time that a site spends unreacted is counted, so a rate can exceed that step's. The rate includes the wait for a molecule, so it can't exceed the collisions, and methods that all reach that limit may still differ on the barrier. Tunnelling, other conformers and a weakly bound molecule's free gliding are left out, so the spread isn't the whole error. These are single steps on an ideal face, and not rates of growth.", "celsius": [150, 250, 350], "pressures_Pa": {"precursor": 10}}, "surfaces": {"Co(0001)": {"is": "bare Co(0001)", "work_function_eV": {"r²SCAN+rVV10": 5.11}}, "SiO₂": {"is": "amorphous SiO₂ with 4.1 OH per nm²", "note": "This is one patch of 1.5 nm² of one glass, whose sites differ from each other and from other patches'. It has strained small rings, and hollows about 5 Å deep.", "its_form_here": "These are the values of another form of the surface, 0.02 eV below the prepared one in r²SCAN+rVV10, to which it relaxed once a molecule was taken off.", "slab's_band_edges_from_the_vacuum_eV": {"r²SCAN+rVV10": {"highest_filled": -7.92, "lowest_empty": -1.74}, "HSE06-D3(BJ)": {"highest_filled": -8.86, "lowest_empty": -1.55}}}}, "precursor_on_the_clean_surfaces": {"Co(0001)": {"cell": "0.84 nm², 64 atoms before the gas, 3×3 k-points and 510 eV", "whole_molecule": {"held_by": "5 bonds between its Hf and the face's Co and 10 bonds between its I and the face's Co", "shortest_distances_Å": {"its Hf to the face's Co": 2.3, "its I to the face's Co": 2.67}, "its_most_stretched_bond": "Hf–I, by 14%", "bader_charge_of_the_bound_molecule_e": -0.22, "binding_energy_eV": {"r²SCAN+rVV10": -4.34, "rev-vdW-DF2": -4.01, "optB88-vdW": -3.86, "spread": "0.48 eV (11%)"}, "vibrations": "calculated", "desorption": {"log10_prefactor_per_second_at_250_C": 17.4, "log10_rate_constant_per_second": {"r²SCAN+rVV10": [-33.1, -23.4, -16.9], "rev-vdW-DF2": [-29.1, -20.2, -14.2], "optB88-vdW": [-27.3, -18.8, -13.0], "spread": [5.8, 4.6, 3.9]}}}, "fastest_reaction_by_r²SCAN+rVV10_at_250_C": {"equation": "HfI₄ → HfI₃* + I*", "doubts": ["Some of these results are doubtful; see the notes after them."], "sort": "scission of its Hf–I bond", "lengths_at_its_top_Å": {"Hf–I, parting": 4.53}, "bader_charge_of_the_gas's_atoms_at_its_end_e": -0.18, "barrier_eV": {"r²SCAN+rVV10": 0.36, "rev-vdW-DF2": 0.31, "optB88-vdW": 0.27, "spread": "0.09 eV (25%)"}, "top_eV": {"r²SCAN+rVV10": -3.99, "rev-vdW-DF2": -3.7, "optB88-vdW": -3.59, "spread": "0.40 eV (10%)"}, "reaction_energy_eV": {"r²SCAN+rVV10": -4.23, "rev-vdW-DF2": -3.89, "optB88-vdW": -3.75, "spread": "0.48 eV (11%)"}, "vibrations": "calculated", "log10_prefactor_per_second_at_250_C": 12.1, "notes_on_the_results": {"doubts": ["By r²SCAN+rVV10 at 250 °C its product mostly falls back, so its rate rests on the assumed further step, and would be higher if that is quicker, as when its parts move apart on the metal or one of them desorbs.", "Its reaction energy is that of a lower form of the product, to which no way was calculated."]}}, "log10_rate_of_the_fastest_reaction_per_site_per_second": {"r²SCAN+rVV10": [-1.2, -1.0, -0.8], "rev-vdW-DF2": [-1.3, -1.1, -0.9], "optB88-vdW": [-1.2, -1.0, -0.8], "spread": [0.1, 0.1, 0.1]}}, "SiO₂": {"cell": "1.45 nm², 101 atoms before the gas, 1×1 k-points and 540 eV", "whole_molecule": {"held_by": "2 bonds between its Hf and the face's O and 1 hydrogen bond between its I and the face's H", "shortest_distances_Å": {"its Hf to the face's O": 2.27, "its I to the face's H": 2.64}, "its_most_stretched_bond": "Hf–I, by 6%", "bader_charge_of_the_bound_molecule_e": -0.02, "binding_energy_eV": {"r²SCAN+rVV10": -1.35, "rev-vdW-DF2": -1.09, "optB88-vdW": -1.35, "HSE06-D3(BJ)": -1.64, "ωB97M-V": -1.52, "spread": "0.55 eV (41%)"}, "vibrations": "calculated", "desorption": {"log10_prefactor_per_second_at_250_C": 18.6, "log10_rate_constant_per_second": {"r²SCAN+rVV10": [3.4, 6.3, 8.3], "rev-vdW-DF2": [6.5, 8.8, 10.4], "optB88-vdW": [3.4, 6.3, 8.3], "HSE06-D3(BJ)": [0.0, 3.5, 5.9], "ωB97M-V": [1.4, 4.7, 6.9], "spread": [6.5, 5.3, 4.5]}}}, "fastest_reaction_by_r²SCAN+rVV10_at_250_C": {"equation": "O–H* + HfI₄ → O–HfI₃* + HI", "sort": "exchange of its I with the face's O–H", "lengths_at_its_top_Å": {"O–H, parting": 1.35, "H–I, forming": 1.8, "Hf–O, forming": 2.02}, "barrier_eV": {"r²SCAN+rVV10": 0.54, "rev-vdW-DF2": 0.51, "optB88-vdW": 0.49, "HSE06-D3(BJ)": 0.7, "ωB97M-V": 0.7, "spread": "0.21 eV (39%)"}, "top_eV": {"r²SCAN+rVV10": -0.81, "rev-vdW-DF2": -0.58, "optB88-vdW": -0.86, "HSE06-D3(BJ)": -0.94, "ωB97M-V": -0.83, "spread": "0.36 eV (44%)"}, "reaction_energy_with_the_by_product_in_the_gas_eV": {"r²SCAN+rVV10": -0.58, "rev-vdW-DF2": -0.41, "optB88-vdW": -0.64, "HSE06-D3(BJ)": -0.67, "ωB97M-V": -0.8, "spread": "0.39 eV (67%)"}, "the_same_with_the_product_settled_to_a_lower_form_which_the_rates_do_not_use_eV": {"r²SCAN+rVV10": -0.7, "rev-vdW-DF2": -0.58, "optB88-vdW": -0.75, "HSE06-D3(BJ)": -0.79, "ωB97M-V": -0.87, "spread": "0.29 eV (41%)"}, "desorption_barrier_of_the_by_product_eV": {"r²SCAN+rVV10": 0.32, "rev-vdW-DF2": 0.29, "optB88-vdW": 0.37, "HSE06-D3(BJ)": 0.41, "ωB97M-V": 0.3, "spread": "0.12 eV (38%)"}, "vibrations": "calculated", "log10_prefactor_per_second_at_250_C": 13.8}, "log10_rate_of_the_fastest_reaction_per_site_per_second": {"r²SCAN+rVV10": [4.0, 3.9, 3.9], "rev-vdW-DF2": [4.0, 3.9, 3.7], "optB88-vdW": [4.0, 3.9, 3.9], "HSE06-D3(BJ)": [4.0, 3.9, 3.9], "ωB97M-V": [4.0, 3.9, 3.9], "spread": [0.0, 0.0, 0.2]}}}, "comparison": {"about": "These are calculated steps on ideal slabs, and no forecast of whether or where a film grows, even where the methods agree. A rule that we built on such steps called 22 of 50 published cases of selective deposition rightly (44%), where always saying “no selectivity” gets 25. What follows comes from the same states as the rates above. The precursor's uptake is how often an empty site gains it for at least a second. Where the bound molecule stays that long, every collision is assumed to count, less any that a calculated saddle before that state turns back. Otherwise it's the collisions times the chance of its likeliest reaction that leaves its central atom there. It has a range where a product can fall back or carry that atom off, or where the whole molecule, if it ignored its neighbours, would fill most sites but leaves within a second, as the further step that uses that state up takes a second or no time. Where r²SCAN+rVV10 has a by-product leave within that second, its calculated exit is the further step, and gives no range.", "log10_of_the_precursor's_uptake_on_Co(0001)_over_that_on_SiO₂": {"r²SCAN+rVV10": [0.0, 0.0, 0.0], "rev-vdW-DF2": [0.0, 0.0, 0.2], "optB88-vdW": [0.0, 0.0, 0.0], "spread": [0.0, 0.0, 0.2]}, "at_250_C": "By r²SCAN+rVV10, on Co(0001) the precursor binds by 4.3 eV and stays, and is assumed to be taken up at every collision, which is an upper limit, as any barrier on its way in is left out. On SiO₂ the precursor is taken up by reacting (O–H* + HfI₄ → O–HfI₃* + HI), at about 10^4 s⁻¹. Its calculated uptake is within tenfold on the two by all 3 methods. It's over 1 s⁻¹ on both by all 3 methods."}, "run_times": {"about": "Measured hours of all the calculations that this pair draws on, most of which other records share. A card is a GPU.", "programs": ["dft", "dft", "PET-MAD-S 1.6.0", "PET-OMat-S 1.0.0", "simple-dftd3 1.7"], "r²SCAN+rVV10": {"core_hours": 149.45}, "rev-vdW-DF2": {"core_hours": 10.49}, "optB88-vdW": {"core_hours": 10.68}, "HSE06-D3(BJ)": {"core_hours": 0.84, "card_hours": 0.03}, "ωB97M-V": {"core_hours": 6.67, "card_hours": 0.06}, "searches, and other runs": {"core_hours": 46.89, "card_hours": 0.03}}}